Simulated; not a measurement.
{"formula": "BiMn2O2(AsO4)", "space_group": "Pnma", "property": "Bader charges", "method": {"name": "r²SCAN+U (U = 1.7 eV on Mn), with Bader's analysis of the density", "program": "our DFT code", "known_error": "In our tests on over 100 crystals, our DFT code's and VASP's mean charges of an element differed by 0.01 e in the median, and by about 0.3 e at most, in perchlorates, where our DFT code's match a calculation with all the electrons."}, "notes": ["A Bader charge is not an oxidation state: in a salt it's usually smaller, and in an alloy it also counts how the atoms share the space.", "Our own script averages the atoms' charges, and gives any maximum of the density on a bond between two like atoms of a non-metal or metalloid to those atoms.", "The values leave out spin–orbit coupling.", "The remaining notes are on the crystal's structure and ground state.", "In our tests on oxides, the gap in r²SCAN with a U missed measured ones by 0.5 eV on average, and was about as often too wide as too narrow.", "With spin–orbit coupling a gap in r²SCAN+U is usually too narrow, so it needn't be nearer the real one than the gap without.", "r²SCAN+U can choose the wrong magnetic order, or give one to a crystal that really has none."], "caution": "The crystal's structure or ground state is in some doubt; see the notes after the results.", "values": {"mean_charges_e": {"Bi": 1.91, "Mn": 1.56, "As": 2.82, "O": -1.31}, "mean_basin_volumes_Å3": {"Bi": 21.0, "Mn": 11.4, "As": 7.8, "O": 14.7}}, "structure": {"cell": {"a": 12.355, "b": 5.5, "c": 8.226}, "sites": [["Bi", "4c", 0.0911, 0.25, 0.0165], ["Mn", "4c", 0.3984, 0.25, 0.1929], ["Mn", "4c", 0.4084, 0.25, 0.7926], ["As", "4c", 0.1975, 0.25, 0.4659], ["O", "4c", 0.2373, 0.25, 0.2694], ["O", "4c", 0.306, 0.25, 0.5881], ["O", "8d", 0.0074, 0.5041, 0.8349], ["O", "8d", 0.1212, 0.503, 0.4923]], "relaxed_in": "r²SCAN+U (U = 1.7 eV on Mn)", "starting_structure": "a calculated one from the Materials Cloud three-dimensional crystals database, as copied in the data set Massive Atomic Diversity"}, "ground_state": {"method": "r²SCAN+U", "program": "our DFT code", "energy_above_hull_meV_per_atom": 4, "magnetic_order": "antiferromagnetic"}, "notes_on_the_results": {"notes": ["The remaining notes are on the crystal's structure and ground state.", "The ground state's band edges weren't searched for again with spin–orbit coupling, so its gap with that may be too wide."]}, "run_times": {"this_property": ["Our DFT code, r²SCAN+U single point with Bader charges (40 atoms, 105 k-points, spin-polarised): 2.2 min on 16 vCPUs (AMD EPYC)."]}}